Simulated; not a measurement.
{"material": "amorphous In₅₉Al₃₃Si₈ oxide", "nominal_atomic_percent": {"Al": 12.99, "In": 23.23, "O": 60.63, "Si": 3.15}, "how_its_cells_were_made": "The learned potential PET-MAD-S 1.6 cooled 6 melts of about 99 atoms (starting temperature 3400 to 3600 K) at 74 to 80 K/ps, with its pressure corrected to DFT's, to 45% of their starting temperature, and then to 300 K in a few ps. VASP, in r²SCAN+rVV10 without spin, then relaxed each glass's atoms and volume at 0 K. Springs kept the hot anions from pairing. So fast a quench leaves more disorder than a real glass has, and the composition may really crystallise or unmix.", "cell": "Number 4 of 6. One cell's values scatter about the glass's.", "atoms_in_the_cell": {"Al": 13, "In": 23, "O": 60, "Si": 3}, "structure": {"method": "A learned potential's quench, last relaxed in r²SCAN+rVV10 by our DFT code.", "cubic_cell_side_angstrom": 10.614, "positions_angstrom": {"Al": [[8.33, 2.1, 9.23], [0.38, 1.24, 3.49], [8.63, 0.0, 4.52], [2.85, 6.67, 9.67], [5.1, 6.84, 7.59], [5.92, 1.64, 6.92], [5.62, 7.84, 10.41], [5.26, 5.53, 2.0], [2.5, 3.81, 0.25], [7.23, 9.35, 6.4], [9.78, 1.41, 6.51], [6.35, 0.18, 9.71], [4.54, 9.58, 5.84]], "In": [[5.29, 2.59, 1.29], [2.46, 1.84, 6.67], [7.37, 5.05, 10.11], [0.07, 4.14, 5.04], [10.19, 3.49, 1.34], [5.26, 6.76, 4.77], [8.27, 0.75, 1.38], [0.43, 0.88, 10.07], [1.74, 6.49, 2.38], [8.73, 8.92, 9.22], [9.26, 7.25, 5.76], [2.86, 4.05, 3.41], [1.53, 9.49, 4.83], [0.03, 3.97, 8.29], [3.17, 9.2, 1.62], [9.94, 8.54, 2.48], [8.08, 5.72, 3.08], [1.82, 6.29, 6.46], [7.67, 4.44, 6.81], [6.27, 9.21, 2.86], [7.6, 2.77, 3.99], [4.64, 3.9, 8.74], [1.4, 9.24, 7.83]], "O": [[10.4, 1.32, 1.78], [1.86, 7.25, 8.35], [0.1, 9.55, 9.38], [2.98, 4.9, 9.51], [2.8, 7.22, 0.71], [4.71, 8.74, 4.29], [4.45, 7.33, 9.15], [7.41, 0.78, 3.37], [8.97, 5.31, 1.04], [0.57, 8.15, 6.08], [5.89, 10.57, 6.44], [8.45, 3.94, 8.7], [3.97, 6.13, 6.42], [1.6, 3.74, 6.88], [8.17, 9.26, 1.72], [3.99, 4.28, 1.34], [9.24, 3.97, 3.37], [4.44, 0.03, 2.63], [6.45, 4.1, 2.57], [10.24, 10.07, 3.83], [6.81, 1.52, 8.45], [2.03, 0.46, 3.39], [6.26, 0.88, 0.75], [4.39, 2.44, 7.33], [3.77, 0.7, 5.24], [6.11, 5.41, 8.03], [8.49, 0.18, 6.32], [2.2, 0.77, 8.55], [0.28, 5.4, 9.81], [4.1, 2.42, 3.26], [8.69, 6.93, 9.79], [2.37, 0.0, 0.31], [9.67, 6.91, 3.72], [6.66, 2.84, 5.83], [0.8, 0.58, 6.24], [2.95, 9.16, 6.42], [0.95, 2.91, 10.31], [7.69, 9.05, 4.66], [0.08, 7.3, 1.02], [5.98, 6.23, 0.47], [8.57, 2.63, 0.34], [1.59, 5.54, 4.4], [6.03, 3.51, 10.16], [5.11, 8.67, 1.2], [4.62, 0.06, 9.34], [9.93, 1.76, 8.37], [8.37, 0.3, 9.9], [8.35, 8.31, 7.28], [3.54, 2.31, 10.35], [1.68, 8.46, 2.97], [9.54, 1.61, 4.55], [1.47, 4.47, 1.7], [6.35, 6.82, 2.95], [6.64, 9.0, 9.54], [7.5, 5.84, 5.29], [9.41, 3.2, 6.4], [1.27, 2.75, 4.03], [10.33, 5.62, 6.63], [5.74, 8.13, 6.58], [4.0, 5.85, 3.28]], "Si": [[9.9, 6.3, 0.05], [3.29, 0.78, 9.79], [3.6, 0.93, 3.64]]}}, "density": {"method": "The volume that VASP's r²SCAN+rVV10 gave after the learned potential's quench.", "known_error": "It was 4% from the measured density (root mean square) in 45 oxide glasses and dense films.", "g_per_cm3": 5.6}, "thermal_conductivity": {"method": "Calculated by the harmonic theory of Allen and Feldman, in r²SCAN+rVV10 without spin, by our plane-wave PAW DFT code. That relaxed the cell's atoms again at its volume, to 0.003 eV/Å, and found its force constants by perturbation theory, at 500 eV and Γ. They were interpolated to 4×4×4 wavevectors, with the long-ranged forces of the Born charges. A mode's diffusivity sums its couplings to the others by the heat flux, and we gave that sum's delta function a Gaussian's standard deviation of 1.2 meV, which is four spacings of the lower half of the modes. The modes have Bose–Einstein statistics, and the structure is frozen at every temperature. Anharmonicity, the long free paths of sound waves, any electrons' heat and a film's interfaces are left out.", "known_error": "It usually reads low, and it failed its check on films. For about 55 bulk oxide glasses at room temperature, it gave a median 0.8 of the measured value, and 0.65 to 1.1 for eight in ten. About a quarter of those were measured as diffusivities, which we multiplied by our own heat capacities. For 19 oxide and nitride films the median was 0.8 too, but that range was 0.5 to 1.6, and it predicted the changes between one laboratory's films no better than assuming none. In–Zn and In–Ga–Zn oxides read 0.45 to 0.75, and no oxide of Hf or Zr could be checked. Other temperatures are nearly unchecked, and the cold values can be much lower still, as Si₃N₄'s was at 100 K.", "at_300_k_w_per_m_k": 0.8, "along_x_y_and_z_at_300_k_w_per_m_k": [0.813, 0.803, 0.785], "by_temperature_w_per_m_k": {"100 K": 0.392, "150 K": 0.548, "200 K": 0.662, "250 K": 0.743, "300 K": 0.8, "400 K": 0.871, "500 K": 0.91, "600 K": 0.933}}, "dielectric_response": {"method": "Perturbation theory in r²SCAN+rVV10 by our DFT code, on a shifted 2×2×2 mesh, with the ions' part from the harmonic modes at Γ. One soft mode can dominate that part in a cell.", "known_error": "These weren't themselves checked against measurements. In 356 oxide cells both constants were a median 2% above those of a method in VASP, whose static constant erred by about 25% against measured oxides. That one was 1.6 to 1.8 times too high for five of nine films with much La or Zr, and only 0.4 to 0.6 of the four highest measured constants, those of Nb₂O₅, SrTa₂O₆, LaLuO₃ and a bismuth borate.", "electronic_dielectric_constant": 3.78, "static_dielectric_constant": 13.7, "mean_born_charges_e": {"Al": 2.87, "In": 3.24, "O": -2.02, "Si": 3.18}}, "run_times": ["r²SCAN+rVV10 relaxation, perturbation theory with a field and Allen–Feldman sums in our DFT code (99 atoms): 374 s on 16 vCPUs (AMD EPYC)."]}